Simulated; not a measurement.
{"formula": "In3NpCl7", "space_group": "Cm", "property": "orbital make-up of the electronic states", "method": {"name": "r²SCAN+U (U = 1 eV on Np), with Löwdin's projections of the states", "program": "dft", "known_error": "We haven't tested it with a U on an f shell, and without a U another choice of orbitals often changes a share by 10 to 60% of itself, and typically moves a centre by 0.1 eV, or by 0.3 for an early metal's d and 0.7 for a metal's p."}, "notes": ["The DFT code projects the states on free atoms' orbitals, made orthogonal by Löwdin's method, and our own script averages over energy, so counts and shares are approximate.", "A shell's centre is the mean energy of the middle 80% of its filled states, over all its element's atoms, and its marks are the means around their 10% and 90% points. Its count includes its share of the bonds, so a formally empty shell has one too.", "Energies are from the valence-band top, and states are counted down to −12 eV, or −17 for In 5s, In 5p, Np 6d and Cl 3p. A shell may have gaps between its marks, so its centre is a mean and needn't be a level. Weight in a distant band can pull a mark far out, and the centre too.", "The U lowers the filled states of the shell that it acts on and raises the empty ones, so these figures depend on its size.", "In reality the 5f states of Np are much changed by spin–orbit coupling and by correlation, which are left out, so their figures are only a rough guide.", "The shares of the highest filled and the lowest empty state are means over any states that are degenerate with them. Those within 0.3 eV can differ, since a flatter band nearby can outweigh that state.", "The rest of the states lies in shells that aren't named, such as most elements' outer s, or in no orbital, as between the atoms. Most metals' empty p shells aren't projected on, so their neighbours' counts and shares take in part of that weight.", "The d shell of Np is wide enough to take in part of the neighbours' states, so its weight in the filled states can be too high.", "These states are calculated without spin–orbit coupling, which would split In 5p.", "The remaining notes are on the crystal's structure and ground state.", "The ground state's moments on neptunium are the spins alone, without the orbital moments that spin–orbit coupling brings. The real moments on neptunium, and their order, may be quite different, or they may vanish.", "r²SCAN+U can choose the wrong magnetic order, or give one to a crystal that really has none."], "caution": "The crystal's structure or ground state is in some doubt; see the notes after the results.", "structure": {"cell": {"a": 10.112, "b": 9.648, "c": 7.782, "beta": 114.85}, "sites": [["In", "2a", 0, 0, 0], ["In", "4b", 0.0034, 0.2434, 0.5595], ["Np", "2a", 0.5702, 0, 0.1057], ["Cl", "2a", 0.4135, 0, 0.3097], ["Cl", "2a", 0.6565, 0, 0.8203], ["Cl", "2a", 0.8856, 0, 0.2665], ["Cl", "4b", 0.1676, 0.2658, 0.3135], ["Cl", "4b", 0.38, 0.1818, 0.8858]], "relaxed_in": "r²SCAN+U (U = 1 eV on Np)", "starting_structure": "a calculated one from the Alexandria database"}, "values": {"filled_shells": {"In 5s": {"electrons_per_atom": 1.9, "centre_eV": -2.05, "lower_mark_eV": -4.7, "upper_mark_eV": -0.3}, "In 5p": {"electrons_per_atom": 0.8, "centre_eV": null, "lower_mark_eV": null, "upper_mark_eV": -1.1}, "Np 6d": {"electrons_per_atom": 2.1, "centre_eV": null, "lower_mark_eV": null, "upper_mark_eV": -2.4}, "Np 5f": {"electrons_per_atom": 3.8, "centre_eV": -2.01, "lower_mark_eV": -3.2, "upper_mark_eV": -1.3}, "Cl 3p": {"electrons_per_atom": 5.3, "centre_eV": -2.83, "lower_mark_eV": -4.2, "upper_mark_eV": -1.5}}, "shares_within_0.3_eV_of_the_valence_band_top_percent": {"In 5s": 54, "Cl 3p": 37, "Np 5f": 4, "In 5p": 3, "Np 6d": 1, "the rest": 1}, "shares_within_0.3_eV_of_the_conduction_band_bottom_percent": {"Np 5f": 85, "Cl 3p": 11, "In 5p": 1, "In 5s": 1, "Np 6d": 1, "the rest": 1}, "shares_of_the_highest_filled_state_percent": {"In 5s": 54, "Cl 3p": 38, "Np 5f": 5, "In 5p": 2, "the rest": 1}, "shares_of_the_lowest_empty_state_percent": {"Np 5f": 89, "Cl 3p": 8, "Np 6d": 1, "the rest": 1}, "other_spins_edge_below_the_valence_band_top_eV": 0.16, "other_spins_edge_above_the_conduction_band_bottom_eV": 0.9, "top_and_bottom_have_opposite_spins": false}, "ground_state": {"method": "r²SCAN+U", "program": "dft", "energy_above_hull_meV_per_atom": 110, "magnetic_order": "ferromagnetic", "kind_of_order_is_decided_in_this_method": false}, "notes_on_the_results": {"notes": ["Part of In 5p lies far down, among the s bands, which pull its lower mark down to −15.0 eV, and can pull its centre too, which comes out at −4.81 eV, so neither is given as a value.", "Part of Np 6d lies far down, among the s bands, which pull its lower mark down to −15.0 eV, and can pull its centre too, which comes out at −5.72 eV, so neither is given as a value.", "The remaining notes are on the crystal's structure and ground state.", "The crystal's relaxation moved far from the starting structure.", "The magnetic order is undecided, since the lowest states are too close to rank with confidence.", "The gap depends on the order: in r²SCAN+U and on the same k-points, another state, with opposed spins and no net moment, has a gap that is 0.11 eV wider.", "The electrons with a U may settle in several states, and this is the lowest that a search found in this cell."]}, "run_times": {"this_property": ["r²SCAN+U single point with density of states (11 atoms, 100 k-points, 648-point k-mesh for the density of states, spin-polarised): 2.9 min on 16 vCPUs (Intel Xeon)."]}}